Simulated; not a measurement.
{"formula": "KFe(CO3)2", "space_group": "R-3", "property": "refractive index and optical absorption", "method": {"name": "r²SCAN+U by independent particles, moved to HSE06's gap, without excitons, local fields, phonons or spin–orbit coupling", "program": "dft", "known_error": "We have no test on magnets, and in our tests on 54 other crystals with direct gaps over 1.2 eV, it missed the refractive index measured below the gap by 3% on average."}, "notes": ["In a magnet one shift for all transitions is crude, and those within an ion's own shell, which colour many such crystals, are missing.", "The onsets share the error of HSE06's gap. In our tests on 44 magnetic insulators of 3d metals, HSE06 missed the measured gap, mostly an edge of absorption, by 0.7 eV on average, and was usually too wide.", "The remaining notes are on the crystal's structure and ground state.", "A non-collinear magnetic order, of which none was calculated, may be lower.", "In our tests on oxides, the gap in r²SCAN with a U missed measured ones by 0.5 eV on average, and was about as often too wide as too narrow.", "r²SCAN+U can choose the wrong magnetic order, or give one to a crystal that really has none."], "caution": "Some of these results are doubtful; see the notes after them.", "structure": {"cell": {"a": 4.845, "c": 18.02}, "sites": [["K", "3a", 0, 0, 0], ["Fe", "3b", 0, 0, 0.5], ["C", "6c", 0, 0, 0.2294], ["O", "18f", 0.0455, 0.4331, 0.8979]], "relaxed_in": "r²SCAN+U (U = 2.5 eV on Fe)", "starting_structure": "a calculated one from the Alexandria database"}, "values": {"refractive_index_at_long_wavelengths": 1.74, "electronic_permittivity": 3.01, "refractive_index_at_589_nm": 1.78, "refractive_index_at_589_nm_by_polarisation": {"across c": 1.87, "along c": 1.61}, "birefringence_at_long_wavelengths": 0.232, "birefringence_at_589_nm": 0.261, "abbe_number": 18, "onset_of_direct_absorption_at_1_per_μm_eV": 3.67, "onset_above_band_gap_eV": 0.13, "onset_of_direct_absorption_at_10_per_μm_eV": 3.81, "direct_absorption_at_589_nm_per_μm": 0, "efficiency_of_an_ideal_solar_cell_0.5_μm_thick_by_direct_absorption_percent": 0.6}, "ground_state": {"method": "r²SCAN+U", "program": "dft", "energy_above_hull_meV_per_atom": 0, "magnetic_order": "antiferromagnetic"}, "notes_on_the_results": {"notes": ["Every transition is moved up by 1.16 eV, which makes the least direct gap 3.67 eV, as in HSE06. The band gap in HSE06 is 3.55 eV, and without phonons nothing is absorbed between the two.", "The transition across r²SCAN+U's least direct gap is weak: its Kane energy 2|p|²/m is 0.06 eV, as a mean over polarisations. The first transition at that point whose mean Kane energy is 1 eV or more lies 2.05 eV higher.", "Some polarisation reaches 1 per μm at 3.67 eV, and at 3.77 eV all of them do, a spread of 0.10 eV. By axis, it is first reached at 3.67 eV across c and 3.68 eV along c.", "Up to 11 eV, the mean ε₂, smoothed by 0.1 eV, has peaks of 2.0 at 3.9 eV, 2.4 at 5.6 eV, 1.1 at 7.0 eV and 2.9 at 9.3 eV.", "The order of its spins splits polarisations that the given structure makes alike, so the spread of the onsets is unsure, and the birefringence may owe something to that order."]}, "run_times": {"this_property": ["HSE06 single point with band energies (20 atoms, 40 k-points, bands at 6 k-points, spin-polarised): 36 s on 16 vCPUs (AMD EPYC).", "r²SCAN+U single point with independent-particle optics (20 atoms, 196 k-points, 135 bands, k·p interpolation between the k-points, spin-polarised): 56 s on 16 vCPUs (AMD EPYC).", "r²SCAN+U single point with independent-particle optics (20 atoms, 196 k-points, 1 k-point for the optics, 41 empty bands, spin-polarised): 50 s on 16 vCPUs (Intel Xeon).", "Together these used 38 vCPU-minutes."]}}